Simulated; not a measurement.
{"formula": "CsK2HgCl5", "space_group": "Immm", "property": "spin–orbit splittings at the band edges", "method": {"name": "r²SCAN with spin–orbit coupling", "program": "dft", "known_error": "In our tests on 11 semiconductors with no atom heavier than tellurium, r²SCAN's split-off energies were typically 5% under the measured ones (in Carrier and Wei, arXiv:cond-mat/0403409), while its gaps are usually too narrow, and its spin splittings have had only one test against measurement (Sakano et al., arXiv:1205.3005)."}, "notes": ["The bands, and so the gap, were made self-consistent with spin–orbit coupling, with no atom moved.", "The crystal has an inversion, which with time reversal keeps every level twofold, so no band's spins are split.", "Coordinates of k are in the reciprocal axes of the conventional cell.", "The remaining notes are on the crystal's structure and ground state.", "The gap of a halide in r²SCAN+rVV10 is typically 25 to 35% too narrow, by our tests."], "structure": {"cell": {"a": 5.122, "b": 7.439, "c": 14.842}, "sites": [["Cs", "2a", 0, 0, 0], ["K", "4j", 0.5, 0, 0.295], ["Hg", "2c", 0.5, 0.5, 0], ["Cl", "2d", 0.5, 0, 0.5], ["Cl", "8l", 0, 0.2457, 0.3673]], "relaxed_in": "r²SCAN+rVV10", "starting_structure": "a calculated one from the Alexandria database"}, "values": {"r²SCAN_gap_without_the_coupling_eV": 2.46, "r²SCAN_gap_with_the_coupling_eV": 2.41, "valence_top_at": "zone-boundary point k = (0.5, 0.5, 0)", "conduction_bottom_at": "Γ", "valence_spin_splitting_meV": 0, "valence_spin_splitting_coefficient_α_eV_Å": 0, "conduction_spin_splitting_meV": 0, "conduction_spin_splitting_coefficient_α_eV_Å": 0}, "ground_state": {"method": "r²SCAN+rVV10", "program": "dft", "energy_above_hull_meV_per_atom": 26, "magnetic_order": "none"}, "notes_on_the_results": {"notes": ["Without the coupling, neither edge is a threefold level that lies clear of the other bands, so no split-off energy is given."]}, "run_times": {"this_property": ["r²SCAN single point, 2 runs (9 atoms): 10 s (135 k-points) and 13 s (45 k-points) on 4 vCPUs.", "r²SCAN single point with band energies, 2 runs (9 atoms, 45 k-points): 12 s (bands at 9 k-points) and 18 s (bands at 43 k-points) on 4 vCPUs (Intel Xeon).", "r²SCAN+SOC single point with band energies (9 atoms, 45 k-points, with a search for the band edges over many further k-points): 11 s on 16 vCPUs (Intel Xeon).", "Together these used 6.5 vCPU-minutes."]}}